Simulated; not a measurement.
{"material": "Pbcn FeAl₃Si₂(001) on Pm-3m YB₆(110)", "family": "joints between two conductors", "design": {"substrate": "YB6", "film": "FeAl3Si2", "fit": 1}, "method": "One abrupt interface between two stoichiometric slabs in vacuum, at 0 K, with the film strained to the substrate. Each crystal was relaxed beforehand in r²SCAN+rVV10 in VASP. The learned potential PET-MAD ranked its faces and endings, and with D3 chose the arrangement, and but for a ferromagnet set the film's thinning and inner displacements and each slab's far face, which DFT holds as they are. r²SCAN+rVV10 in our DFT code (PAW, 480 eV, dipole correction) relaxed up to 6 Å on each side of the interface, and the same atoms of each slab alone, for up to three pairs of endings. The values are those of the pair with the highest work of separation less what its two cuts cost in the potential.", "check_against_measurements": {"summary": "The works were compared with published values for 30 pairs. The 6 pairs of solid elements, whose values rest on estimated surface energies, were 0.27 J/m² off (root mean square), but the 24 of a metal on a carbide, nitride or boride, mostly measured as liquid drops and then raised by 28% (the median by which the solid metals' calculated surface energies exceed their liquids' measured surface tensions), were 1.3 J/m² too high on average, and their differences hardly beat predicting none (1.15 against 1.26 J/m²). The work functions of 41 faces, nearly all of elements, were 0.31 eV off, and 0.11 eV too low on average. Works between other compounds, and the distance, are unchecked. About a fifth of the library was added after this comparison: most of its magnets, ordered alloys and semimetals, every crystal of over 24 atoms, and those with Pr, Nd or a noble gas.", "properties": {"work of separation": {"bar": "missed, with an error in a change of 1.18 J/m², against a bar of 0.45 and 1.44 for predicting no change", "least_change_taken_as_resolved": "1.45 J/m²"}, "contact potential": {"bar": "missed, with an error in a change of 0.41 eV, against a bar of 0.30 and 0.82 for predicting no change", "least_change_taken_as_resolved": "0.45 eV"}}}, "known_limit": "Where a line on other endings gives only their values, their warnings weren't printed. Such an ending may have a field, charge in its bands, next to no gap or rearranged atoms, as about half of those in a test of junctions did.", "warnings": ["Nothing tests whether the two crystals would react, or whether this interface could be grown. Other faces, endings or oxygen contents can give very different values."], "caution": "Some of these results are doubtful; see the notes after them.", "substrate": {"formula": "YB6", "space_group": "Pm-3m", "lattice_lengths_A": [4.086, 4.086, 4.086], "face": "(110)", "cells_in_the_ending": 1, "outer_planes_before_relaxing": "B₂, B₂ at 1.1 Å, YB₂ at 2.0 Å, B₂ at 2.9 Å", "bare_work_function_eV": 5.52}, "film": {"formula": "FeAl3Si2", "space_group": "Pbcn", "lattice_lengths_A": [6.012, 6.014, 9.382], "face": "(001)", "cells_in_the_ending": 1, "outer_planes_before_relaxing": "Al₂Si₂, Fe₂ at 1.1 Å, Al₂Si₂ at 2.0 Å", "bare_work_function_eV": 4.23}, "fit": "2 cells of FeAl₃Si₂(001) on 3 of YB₆(110), with [100] along [1-10], in 70.8 Å² and 156 atoms; the film is strained by +1.9% and −3.9% in the plane and +0.7% along its normal", "values": {"work_of_separation_J_per_m2": 2.75, "shortest_distance_across_A": 1.95, "contact_potential_eV": -1.29}, "standard_errors": {"work_of_separation_J_per_m2": 0.02, "contact_potential_eV": 0.24, "shortest_distance_across_A": 0.08}, "definitions": {"work_of_separation_J_per_m2": "The energy to part the interface into two relaxed slabs, with the film still strained.", "shortest_distance_across_A": "The shortest distance between an atom of the substrate and one of the film.", "contact_potential_eV": "The film's work function less the substrate's, on the bare faces that join.", "standard_errors": "Rough allowances for tied endings, a field in a slab or charge in r²SCAN's bands. They aren't statistical, and leave out the method's own error."}, "search": ["the learned potential PET-MAD, with D3's dispersion, relaxed 48 placings of 6 pairs of endings, and has a work of separation of 2.87 J/m² for this one", "YB₆ ends, before relaxing and in one cell of its face, in B₂, B₂ at 1.1 Å, YB₂ at 2.0 Å, B₂ at 2.9 Å", "FeAl₃Si₂ ends, before relaxing and in one cell of its face, in Al₂Si₂, Fe₂ at 1.1 Å, Al₂Si₂ at 2.0 Å"], "other_endings": ["in the same DFT with FeAl₃Si₂ ending in Al₂, Al₂Si₂ at 1.4 Å, Fe₂ at 2.3 Å, which ranks 0.04 J/m² behind: contact potential −0.80 eV and work of separation 2.72 J/m²", "in the same DFT with FeAl₃Si₂ ending in Al, Al₂Si₂ at 1.4 Å, Fe₂ at 2.3 Å, which ranks 0.28 J/m² behind: contact potential −0.80 eV and work of separation 2.51 J/m²", "another pair of endings ties with the first, in this ranking or in the potential's alone, so its values could have come first"], "bonding": "shortest distance across 1.95 Å (Si–B, the film's atom first); contacts within 1.17 times their covalent radii and 0.7 Å of both atoms' shortest: Si–B 9.9 per nm² at 1.95–2.26 Å, Al–B 5.6 per nm² at 2.15–2.36 Å, Fe–B 4.2 per nm² at 2.15–2.23 Å, Fe–Y 1.4 per nm² at 3.31 Å", "structure": {"cell_A": [[0.0, 5.778, 0.0], [-12.258, 0.0, 0.0], [0.0, 0.0, 38.4]], "symbols": "Y B B B B B B Y B B B B B B Y B B B B B B Y B B B B B B Y B B B B B B Y B B B B B B Y B B B B B B Y B B B B B B Y B B B B B B Y B B B B B B Y B B B B B B Y B B B B B B Al Al Al Al Si Si Fe Fe Si Si Al Al Al Al Al Al Si Si Fe Fe Si Si Al Al Al Al Al Al Si Si Fe Fe Si Si Al Al Al Al Al Al Si Si Fe Fe Si Si Al Al Al Al Al Al Si Si Fe Fe Si Si Al Al Al Al Al Al Si Si Fe Fe Si Si Al Al", "substrate_atoms": 84, "positions_from_the_learned_potential_A": [[-8.19, 0.01, 7.19], [-4.86, 2.89, 6.93], [-7.42, 2.88, 6.93], [-6.14, 1.97, 7.47], [-6.14, 3.8, 7.48], [-6.14, 0.89, 8.73], [-6.14, 4.89, 8.73], [-8.14, 2.88, 9.56], [-4.91, 5.78, 9.65], [-7.36, 5.78, 9.65], [-6.13, 4.9, 10.48], [-6.13, 0.88, 10.48], [-6.13, 3.76, 11.63], [-6.13, 2.02, 11.63], [-8.24, 5.77, 12.52], [-4.89, 2.88, 12.49], [-7.36, 2.89, 12.49], [-6.14, 1.99, 13.33], [-6.12, 3.73, 13.35], [-6.15, 0.81, 14.43], [-6.11, 4.87, 14.49], [-8.11, 2.81, 15.34], [-4.91, 0.02, 15.33], [-7.36, 5.73, 15.28], [-6.13, 4.91, 16.24], [-6.19, 0.88, 16.17], [-6.16, 3.78, 17.5], [-6.26, 2.09, 17.27], [-4.1, 0.01, 7.19], [-0.77, 2.89, 6.93], [-3.33, 2.88, 6.93], [-2.05, 1.97, 7.47], [-2.05, 3.8, 7.48], [-2.05, 0.89, 8.73], [-2.05, 4.89, 8.73], [-4.06, 2.88, 9.56], [-0.82, 5.78, 9.65], [-3.28, 5.78, 9.65], [-2.05, 4.9, 10.48], [-2.05, 0.88, 10.48], [-2.04, 3.76, 11.63], [-2.04, 2.02, 11.63], [-4.03, 0.04, 12.54], [-0.81, 2.91, 12.47], [-3.26, 2.9, 12.51], [-1.99, 2.07, 13.38], [-2.01, 3.8, 13.36], [-1.98, 0.94, 14.57], [-2.01, 4.98, 14.52], [-4.25, 2.81, 15.41], [-0.83, 0.04, 15.56], [-3.28, 0.09, 15.3], [-2.21, 4.95, 16.26], [-2.17, 0.96, 16.31], [-2.71, 3.76, 17.28], [-2.6, 2.09, 17.52], [-0.01, 0.01, 7.19], [-8.94, 2.89, 6.93], [-11.51, 2.88, 6.93], [-10.23, 1.97, 7.47], [-10.23, 3.8, 7.48], [-10.22, 0.89, 8.73], [-10.22, 4.89, 8.73], [-12.23, 2.88, 9.56], [-9.0, 5.78, 9.65], [-11.45, 5.78, 9.65], [-10.22, 4.9, 10.48], [-10.22, 0.88, 10.48], [-10.21, 3.76, 11.63], [-10.21, 2.02, 11.63], [-0.02, 0.08, 12.68], [-9.0, 2.89, 12.51], [-11.45, 2.89, 12.47], [-10.26, 2.03, 13.38], [-10.26, 3.76, 13.35], [-10.26, 0.87, 14.54], [-10.28, 4.91, 14.49], [-0.11, 3.15, 16.46], [-8.98, 5.75, 15.26], [-11.42, 5.76, 15.53], [-10.06, 4.82, 16.22], [-10.07, 0.83, 16.29], [-9.63, 3.62, 17.3], [-9.83, 1.94, 17.52], [-9.29, 0.94, 31.47], [-0.09, 4.77, 31.47], [-7.03, 2.3, 30.22], [-10.09, 3.42, 30.22], [-11.27, 0.55, 29.78], [-8.2, 5.17, 29.77], [-12.23, 4.34, 29.0], [-9.17, 1.38, 29.0], [-8.17, 3.3, 28.13], [-11.22, 2.42, 28.13], [-10.08, 5.02, 27.93], [-7.01, 0.7, 27.93], [-0.11, 4.33, 26.66], [-9.29, 1.39, 26.66], [-8.48, 3.53, 25.4], [-11.51, 2.21, 25.39], [-10.36, 5.25, 25.2], [-7.28, 0.48, 25.21], [-6.3, 4.32, 24.31], [-9.36, 1.43, 24.31], [-7.3, 2.36, 23.42], [-10.34, 3.37, 23.4], [-11.52, 0.64, 23.24], [-8.46, 5.11, 23.24], [-9.28, 1.43, 21.94], [-0.09, 4.28, 21.97], [-7.05, 2.19, 20.68], [-10.01, 3.63, 20.73], [-11.23, 0.43, 20.56], [-8.19, 5.26, 20.49], [-12.23, 4.31, 19.64], [-9.15, 1.41, 19.56], [-8.02, 3.13, 18.46], [-11.24, 2.37, 18.94], [-10.25, 5.34, 18.42], [-6.99, 0.48, 18.49], [-3.16, 0.94, 31.47], [-6.22, 4.77, 31.47], [-0.9, 2.3, 30.22], [-3.96, 3.42, 30.22], [-5.14, 0.55, 29.78], [-2.07, 5.17, 29.77], [-6.1, 4.34, 29.0], [-3.04, 1.38, 29.0], [-2.04, 3.3, 28.13], [-5.1, 2.42, 28.13], [-3.96, 5.02, 27.93], [-0.88, 0.7, 27.93], [-6.24, 4.33, 26.66], [-3.16, 1.39, 26.66], [-2.35, 3.53, 25.4], [-5.38, 2.21, 25.39], [-4.23, 5.25, 25.2], [-1.15, 0.48, 25.21], [-0.17, 4.32, 24.31], [-3.23, 1.43, 24.31], [-1.17, 2.36, 23.42], [-4.21, 3.37, 23.4], [-5.42, 0.64, 23.24], [-2.32, 5.11, 23.25], [-3.21, 1.42, 21.96], [-6.26, 4.31, 21.95], [-0.84, 2.05, 20.83], [-3.95, 3.61, 20.78], [-5.15, 0.46, 20.51], [-2.04, 5.32, 20.54], [-6.07, 4.3, 19.57], [-3.05, 1.42, 19.58], [-1.93, 3.34, 19.03], [-5.01, 2.37, 18.81], [-3.94, 5.09, 18.53], [-1.0, 0.49, 18.36]], "relaxed_positions_A": [[-8.19, 0.01, 7.19], [-4.86, 2.89, 6.93], [-7.42, 2.88, 6.93], [-6.14, 1.97, 7.47], [-6.14, 3.8, 7.48], [-6.14, 0.89, 8.73], [-6.14, 4.89, 8.73], [-8.14, 2.88, 9.56], [-4.91, 5.78, 9.65], [-7.36, 5.78, 9.65], [-6.13, 4.9, 10.48], [-6.13, 0.88, 10.48], [-6.13, 3.76, 11.63], [-6.13, 2.02, 11.63], [-8.21, 5.77, 12.4], [-4.89, 2.88, 12.49], [-7.36, 2.88, 12.5], [-6.13, 1.99, 13.34], [-6.12, 3.73, 13.37], [-6.14, 0.82, 14.46], [-6.11, 4.88, 14.52], [-8.16, 2.84, 15.3], [-4.92, 0.01, 15.39], [-7.36, 5.75, 15.33], [-6.15, 4.91, 16.29], [-6.18, 0.9, 16.2], [-6.22, 3.79, 17.57], [-6.24, 2.11, 17.33], [-4.1, 0.01, 7.19], [-0.77, 2.89, 6.93], [-3.33, 2.88, 6.93], [-2.05, 1.97, 7.47], [-2.05, 3.8, 7.48], [-2.05, 0.89, 8.73], [-2.05, 4.89, 8.73], [-4.06, 2.88, 9.56], [-0.82, 5.78, 9.65], [-3.28, 5.78, 9.65], [-2.05, 4.9, 10.48], [-2.05, 0.88, 10.48], [-2.04, 3.76, 11.63], [-2.04, 2.02, 11.63], [-4.08, 0.01, 12.37], [-0.81, 2.91, 12.48], [-3.26, 2.89, 12.52], [-1.99, 2.06, 13.4], [-2.02, 3.8, 13.37], [-1.98, 0.92, 14.59], [-2.03, 4.97, 14.53], [-4.17, 2.8, 15.36], [-0.83, 0.0, 15.57], [-3.28, 0.07, 15.36], [-2.2, 4.89, 16.27], [-2.14, 0.92, 16.36], [-2.69, 3.71, 17.33], [-2.59, 2.03, 17.6], [-0.01, 0.01, 7.19], [-8.94, 2.89, 6.93], [-11.51, 2.88, 6.93], [-10.23, 1.97, 7.47], [-10.23, 3.8, 7.48], [-10.22, 0.89, 8.73], [-10.22, 4.89, 8.73], [-12.23, 2.88, 9.56], [-9.0, 5.78, 9.65], [-11.45, 5.78, 9.65], [-10.22, 4.9, 10.48], [-10.22, 0.88, 10.48], [-10.21, 3.76, 11.63], [-10.21, 2.02, 11.63], [0.0, 0.03, 12.36], [-9.0, 2.88, 12.52], [-11.45, 2.89, 12.48], [-10.27, 2.03, 13.39], [-10.25, 3.77, 13.36], [-10.28, 0.88, 14.58], [-10.26, 4.93, 14.5], [-0.06, 3.28, 16.6], [-8.98, 5.78, 15.31], [-11.42, 5.75, 15.55], [-10.05, 4.82, 16.24], [-10.11, 0.83, 16.34], [-9.62, 3.62, 17.34], [-9.87, 1.94, 17.59], [-9.28, 0.96, 31.57], [-0.08, 4.78, 31.57], [-7.02, 2.31, 30.32], [-10.08, 3.44, 30.32], [-11.25, 0.57, 29.88], [-8.18, 5.19, 29.87], [-12.22, 4.36, 29.1], [-9.16, 1.4, 29.1], [-8.15, 3.32, 28.23], [-11.21, 2.44, 28.23], [-10.07, 5.04, 28.02], [-7.0, 0.72, 28.03], [-0.1, 4.35, 26.76], [-9.28, 1.4, 26.76], [-8.46, 3.55, 25.5], [-11.49, 2.23, 25.48], [-10.35, 5.27, 25.3], [-7.26, 0.5, 25.31], [-6.28, 4.33, 24.41], [-9.34, 1.44, 24.41], [-7.28, 2.38, 23.52], [-10.33, 3.39, 23.5], [-11.49, 0.65, 23.32], [-8.44, 5.14, 23.34], [-9.25, 1.43, 22.04], [-0.07, 4.31, 22.07], [-7.06, 2.23, 20.76], [-10.02, 3.59, 20.81], [-11.24, 0.46, 20.63], [-8.22, 5.24, 20.56], [-12.26, 4.33, 19.74], [-9.18, 1.42, 19.66], [-8.07, 3.17, 18.59], [-11.27, 2.39, 19.05], [-10.21, 5.3, 18.55], [-7.05, 0.51, 18.59], [-3.15, 0.96, 31.57], [-6.21, 4.78, 31.57], [-0.89, 2.31, 30.32], [-3.95, 3.44, 30.32], [-5.12, 0.57, 29.88], [-2.05, 5.19, 29.87], [-6.09, 4.36, 29.1], [-3.03, 1.4, 29.1], [-2.03, 3.32, 28.23], [-5.08, 2.44, 28.23], [-3.94, 5.04, 28.02], [-0.87, 0.72, 28.03], [-6.23, 4.35, 26.76], [-3.15, 1.4, 26.76], [-2.34, 3.55, 25.5], [-5.37, 2.23, 25.48], [-4.22, 5.27, 25.3], [-1.13, 0.5, 25.31], [-0.15, 4.33, 24.41], [-3.21, 1.44, 24.41], [-1.16, 2.38, 23.52], [-4.2, 3.39, 23.5], [-5.4, 0.64, 23.32], [-2.31, 5.13, 23.33], [-3.21, 1.43, 22.05], [-6.26, 4.33, 22.04], [-0.86, 2.12, 20.92], [-3.96, 3.6, 20.85], [-5.17, 0.49, 20.57], [-2.05, 5.33, 20.62], [-6.12, 4.32, 19.65], [-3.07, 1.45, 19.67], [-1.97, 3.39, 19.12], [-5.07, 2.39, 18.93], [-3.93, 5.14, 18.61], [-0.95, 0.54, 18.52]], "largest_force_eV_per_A": 0.055}, "notes_on_the_results": {"warnings": ["The interface has rearranged, moving an atom of Y in YB₆ by 1.3 Å. The work includes that, and another search could end elsewhere."]}, "run_times": ["structure search with the learned potential PET-MAD and D3 (156 atoms): 615 s on 16 vCPUs (AMD EPYC).", "r²SCAN+rVV10 relaxation of a slab in our DFT code, 7 runs (72 to 156 atoms): 59 to 311 s each on 16 vCPUs (AMD EPYC).", "r²SCAN+rVV10 single point of a slab in our DFT code, 7 runs (72 to 156 atoms): 44 to 205 s each on 16 vCPUs (AMD EPYC, Intel Xeon)."]}